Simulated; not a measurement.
{"formula": "RbLiSiAs2", "space_group": "C2/m", "property": "refractive index and optical absorption", "method": {"name": "r²SCAN+rVV10 by independent particles, moved to HSE06's gap, without excitons, local fields, phonons or spin–orbit coupling", "program": "dft", "known_error": "In our tests on 54 crystals with direct gaps over 1.2 eV, it missed the refractive index measured below the gap by 3% on average, while Abbe numbers were about a quarter too high, and absorption near the edge was often only half the measured."}, "notes": ["Coordinates of k are in the reciprocal axes of the conventional cell."], "caution": "Some of these results are doubtful; see the notes after them.", "structure": {"cell": {"a": 13.378, "b": 3.913, "c": 10.514, "beta": 119.43}, "sites": [["Rb", "4i", 0.1745, 0, 0.1352], ["Li", "4i", 0.346, 0, 0.5733], ["Si", "4i", 0.0241, 0, 0.6619], ["As", "4i", 0.1494, 0, 0.5658], ["As", "4i", 0.4591, 0, 0.1892]], "relaxed_in": "r²SCAN+rVV10", "starting_structure": "a calculated one from the Alexandria database"}, "values": {"refractive_index_at_long_wavelengths": 2.77, "electronic_permittivity": 7.65, "refractive_index_at_589_nm": 2.96, "refractive_index_at_589_nm_by_polarisation": {"perpendicular to the bc plane": 2.79, "along b": 2.92, "along c": 3.17}, "birefringence_at_long_wavelengths": 0.417, "birefringence_at_589_nm": 0.375, "abbe_number": null, "onset_of_direct_absorption_at_1_per_μm_eV": 0.89, "onset_above_band_gap_eV": 0.29, "onset_of_direct_absorption_at_10_per_μm_eV": 2.65, "direct_absorption_at_589_nm_per_μm": 2.5, "efficiency_of_an_ideal_solar_cell_0.5_μm_thick_by_direct_absorption_percent": 14.2}, "ground_state": {"method": "r²SCAN+rVV10", "program": "dft", "energy_above_hull_meV_per_atom": 16, "magnetic_order": "none"}, "notes_on_the_results": {"notes": ["Every transition is moved up by 0.39 eV, which makes the least direct gap 0.76 eV, as in HSE06. The band gap in HSE06 is 0.60 eV, and without phonons nothing is absorbed between the two.", "The transition across r²SCAN+rVV10's least direct gap, at the zone-boundary point k = (1, 0, 0), is forbidden or nearly so: its Kane energy 2|p|²/m is under 0.01 eV. No transition at that point up to 3.0 eV higher has a mean Kane energy of 1 eV.", "Some polarisation reaches 1 per μm at 0.80 eV, and at 2.05 eV all of them do, a spread of 1.25 eV. The first polarisation lies along b and the last at 52° from a, 90° apart. In between, the strongest absorption falls back to 1.8 per μm, at 2.02 eV.", "Up to 8 eV, the mean ε₂, smoothed by 0.1 eV, has peaks of 1.3 at 1.0 eV, 1.4 at 1.5 eV, 12 at 4.4 eV and 11 at 5.6 eV.", "Light of 589 nm lies above the direct gap, so the index there is the real part of a complex one, which we haven't tested and which can change fast with the wavelength. The mean index rises by 0.3843 from 656 to 486 nm, for an Abbe number of 5.1, which doesn't count, since the crystal absorbs at or near those wavelengths.", "Sunlight (AM1.5G) offers 62.4 mA/cm² above the band gap of 0.60 eV, of which a film 500 nm thick on a mirror, with no reflection at its front, absorbs 48.1 by direct transitions. With only the radiative loss of a perfect absorber with that gap, a film's efficiency would be 14.2%. That is as uncertain as the absorption near the edge.", "The shift exceeds the gap that it corrects, so the strength of the absorption near the edge is uncertain.", "The onsets share the error of HSE06's gap. In our tests on 27 semiconductors to which it gave under 1 eV, HSE06 missed the measured gap by 0.2 eV on average.", "The remaining notes are on the crystal's structure and ground state.", "In r²SCAN+rVV10, a gap as narrow as this crystal's is often half the real one, or less."]}, "run_times": {"this_property": ["HSE06 single point with band energies, 4 runs (10 atoms, 81 k-points): from 10 s (bands at 4 k-points) to 27 s (bands at 6 k-points) on 16 vCPUs, summing to 73 s.", "r²SCAN+rVV10 single point with independent-particle optics (10 atoms, 144 k-points, 91 bands, k·p interpolation between the k-points): 52 s on 4 vCPUs (Intel Xeon).", "r²SCAN+rVV10 single point with independent-particle optics (10 atoms, 144 k-points, 1 k-point for the optics, 13 empty bands): 29 s on 4 vCPUs (Intel Xeon).", "Together these used 25 vCPU-minutes."]}}